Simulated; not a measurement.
{"formula": "Pd2Te3", "space_group": "Pmmn", "property": "spin–orbit splittings at the band edges", "method": {"name": "r²SCAN with spin–orbit coupling", "program": "dft", "known_error": "In our tests on 11 semiconductors with no atom heavier than tellurium, r²SCAN's split-off energies were typically 5% under the measured ones (in Carrier and Wei, arXiv:cond-mat/0403409), while its gaps are usually too narrow, and its spin splittings have had only one test against measurement (Sakano et al., arXiv:1205.3005)."}, "notes": ["The bands, and so the gap, were made self-consistent with spin–orbit coupling, with no atom moved.", "The crystal has an inversion, which with time reversal keeps every level twofold, so no band's spins are split.", "Coordinates of k are in the reciprocal axes of the conventional cell.", "The remaining notes are on the crystal's structure and ground state.", "Without spin–orbit coupling, a narrow gap in r²SCAN+rVV10 of a compound of Sb, Te, Hg or Tl can be too wide as well as too narrow."], "caution": "The crystal's structure or ground state is in some doubt; see the notes after the results.", "structure": {"origin_choice": 2, "cell": {"a": 6.021, "b": 6.532, "c": 7.267}, "sites": [["Pd", "4c", 0, 0, 0], ["Te", "2a", 0.25, 0.25, 0.2021], ["Te", "4e", 0.25, 0.0386, 0.708]], "relaxed_in": "r²SCAN+rVV10", "starting_structure": "a calculated one from the Open Quantum Materials Database"}, "values": {"r²SCAN_gap_without_the_coupling_eV": 0.32, "r²SCAN_gap_with_the_coupling_eV": 0.31, "valence_top_at": "near k = (0.31, 0.33, 0)", "conduction_bottom_at": "near k = (0.5, 0.48, 0.5)", "valence_spin_splitting_meV": 0, "valence_spin_splitting_coefficient_α_eV_Å": 0, "conduction_spin_splitting_meV": 0, "conduction_spin_splitting_coefficient_α_eV_Å": 0}, "ground_state": {"method": "r²SCAN+rVV10", "program": "dft", "energy_above_hull_meV_per_atom": 93, "magnetic_order": "none"}, "notes_on_the_results": {"notes": ["Without the coupling, neither edge is a threefold level that lies clear of the other bands, so no split-off energy is given.", "The remaining notes are on the crystal's structure and ground state.", "Another structure of this formula, one from OQMD in space group P-3m1, lies 81 meV per atom below the crystal."]}, "run_times": {"this_property": ["r²SCAN single point, 2 runs (10 atoms): 9 s (36 k-points) and 21 s (150 k-points) on 4 vCPUs (Intel Xeon).", "r²SCAN single point with band energies (10 atoms, 96 k-points, bands at 116 k-points): 7 s on 16 vCPUs (AMD EPYC).", "r²SCAN single point with band energies, 2 runs (10 atoms, 96 k-points): 12 s (bands at 7 k-points) and 21 s (bands at 26 k-points) on 4 vCPUs (Intel Xeon).", "r²SCAN+SOC single point with band energies (10 atoms, 54 k-points, with a search for the band edges over many further k-points): 17 s on 16 vCPUs (Intel Xeon).", "Together these used 11 vCPU-minutes."]}}